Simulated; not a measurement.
{"material": "amorphous Y₀.₇Si₀.₃O₁.₆₅ on GaN", "family": "amorphous insulators on GaN and silicon carbide", "design": {"channel": "GaN", "host": "Y", "guest": "Si", "share": 0.3, "nitrogen": 0}, "what": "one cell of amorphous Y₀.₇Si₀.₃O₁.₆₅", "formula": "Y28O66Si12", "method": "Quenched from the melt with the learned potential PET-MAD, which also gave the vibrations, and relaxed with its cell in r²SCAN (our DFT code). The gap with vibrations is from one snapshot, so its difference from the gap at rest is noisy. A gap is at Γ. It passes over one filled level for every 20 anions, and up to as many empty ones that are spread over fewer than ten atoms. The optical permittivity is from r²SCAN in VASP.", "check_against_measurements": {"summary": "Barriers for holes were compared with 18 photoemission values from three groups, mostly of simple oxides on GaN. A change of insulator within one group's values was 0.63 eV off, against 1.03 eV for predicting no change, but among the metal oxides alone it was hardly better than predicting no change. Barriers for electrons failed the same check (1.6 eV off, no better than no change), and oxynitrides, the interface's own dipole and the other properties are unchecked.", "properties": {"barrier for holes": {"bar": "missed, with an error in a change of 0.63 eV, where 0.5 was allowed and predicting no change gives 1.03", "least_change_taken_as_resolved": "0.65 eV"}}, "failed": {"barrier for electrons": "an error in a change of 1.63 eV, against a bar of 0.50 and 1.60 for predicting no change"}}, "known_limit": "Against 12 measured cases on GaN and SiC, ten of this method's conduction edges were within about 0.8 eV, as often high as low. MgO's was about 3 eV too low, and that of an oxide of Al and Ti 1.5 eV too high. So a change in the barrier for electrons between insulators was no better than predicting none.", "caveats": ["By our own rule, a cell is partly crystallised if its cations' strongest Bragg peak is over half a perfect crystal's. Glassy ones have 0.15 to 0.4 of it, and some lie between.", "The hybrid's gaps of these glasses can miss those of real films by about 2 eV either way. Silica's is 9.9 eV against a measured 8.9 (Afanas'ev and Stesmans, 2000), and MgO's barriers on GaN are 2.3 eV for holes and 0.1 for electrons, against a measured 1.2 and 2.8 (Supardan and colleagues, 2019)."], "quench_ps": 14.1, "partly_crystallised": false, "density_g_cm3": 4.296, "optical_permittivity_zz": 3.288, "gap_ev": {"r2scan": 4.494, "hse06": 5.527, "dielectric_dependent_pbe0": 6.761, "dielectric_dependent_pbe0_with_vibrations": 6.639}, "cations": {"Si": {"anions_around": 4.0, "median_bond_angstrom": 1.634}, "Y": {"anions_around": 6.214, "median_bond_angstrom": 2.299}}, "largest_force_left_ev_angstrom": 0.024, "structure_from_learned_potential": {"lattice_angstrom": [[11.465, 0.0, 0.0], [0.0, 11.465, 0.0], [0.0, 0.0, 11.465]], "sites_fractional": [["O", 0.1698, 0.4576, 0.0066], ["O", 0.5625, 0.7918, 0.6996], ["O", 0.3684, 0.5687, 0.0467], ["O", 0.5862, 0.281, 0.9422], ["O", 0.1888, 0.5191, 0.2331], ["O", 0.0842, 0.2101, 0.6219], ["Si", 0.197, 0.2987, 0.6175], ["Y", 0.7761, 0.5208, 0.1507], ["Y", 0.4163, 0.7474, 0.961], ["Si", 0.3815, 0.0397, 0.9814], ["Si", 0.0528, 0.5155, 0.6812], ["Si", 0.1666, 0.9062, 0.3309], ["Y", 0.6106, 0.9697, 0.1708], ["O", 0.3043, 0.2154, 0.6643], ["O", 0.8096, 0.688, 0.0721], ["O", 0.9586, 0.4577, 0.2179], ["Y", 0.0058, 0.0887, 0.4707], ["O", 0.9386, 0.7913, 0.6535], ["O", 0.8516, 0.4636, 0.9757], ["Y", 0.2556, 0.6023, 0.4273], ["O", 0.711, 0.6118, 0.76], ["O", 0.3591, 0.3567, 0.12], ["Y", 0.477, 0.5502, 0.2114], ["Si", 0.3682, 0.8032, 0.2175], ["O", 0.3862, 0.2265, 0.3526], ["O", 0.1625, 0.9603, 0.7603], ["O", 0.3946, 0.7113, 0.323], ["O", 0.1563, 0.7803, 0.396], ["O", 0.5567, 0.1023, 0.7296], ["Y", 0.2333, 0.3232, 0.2963], ["Y", 0.3359, 0.5433, 0.7313], ["Y", 0.1114, 0.0739, 0.0853], ["O", 0.1765, 0.018, 0.418], ["Y", 0.4633, 0.3651, 0.4835], ["O", 0.9454, 0.4585, 0.6068], ["O", 0.8419, 0.2159, 0.0449], ["O", 0.3663, 0.6485, 0.5705], ["O", 0.796, 0.12, 0.4396], ["Y", 0.158, 0.6501, 0.0333], ["O", 0.2625, 0.9876, 0.0293], ["O", 0.6069, 0.2251, 0.4825], ["O", 0.1262, 0.2408, 0.1636], ["Y", 0.0391, 0.1079, 0.781], ["Y", 0.8546, 0.6657, 0.8952], ["O", 0.6449, 0.1628, 0.2551], ["Y", 0.983, 0.7257, 0.4801], ["O", 0.0204, 0.76, 0.9498], ["Si", 0.5957, 0.6904, 0.792], ["O", 0.9278, 0.0247, 0.6497], ["O", 0.2776, 0.7614, 0.1196], ["Si", 0.8556, 0.9044, 0.6828], ["O", 0.6556, 0.6121, 0.2777], ["O", 0.4686, 0.0786, 0.0859], ["Y", 0.7472, 0.4879, 0.6224], ["O", 0.4566, 0.4109, 0.6633], ["O", 0.7305, 0.943, 0.6229], ["O", 0.0516, 0.5602, 0.3955], ["O", 0.6651, 0.7475, 0.4644], ["O", 0.7305, 0.3232, 0.7058], ["O", 0.0485, 0.2555, 0.3895], ["Y", 0.9389, 0.3963, 0.414], ["O", 0.7744, 0.9026, 0.2297], ["O", 0.253, 0.6934, 0.8606], ["O", 0.4824, 0.6156, 0.8246], ["O", 0.2406, 0.3706, 0.502], ["O", 0.6083, 0.4343, 0.1394], ["Y", 0.3401, 0.0271, 0.7248], ["Y", 0.3935, 0.0481, 0.4035], ["Y", 0.9196, 0.8352, 0.1293], ["Y", 0.1043, 0.7756, 0.7758], ["O", 0.6183, 0.7627, 0.9132], ["O", 0.6124, 0.5202, 0.4893], ["Si", 0.8297, 0.0876, 0.9818], ["Y", 0.7437, 0.9207, 0.4144], ["O", 0.4868, 0.8185, 0.1407], ["Si", 0.7034, 0.2132, 0.3742], ["O", 0.1211, 0.6248, 0.6145], ["Si", 0.3127, 0.4392, 0.013], ["O", 0.0781, 0.9305, 0.2232], ["O", 0.8199, 0.8721, 0.8163], ["O", 0.006, 0.5766, 0.7988], ["Si", 0.0558, 0.5575, 0.2536], ["Y", 0.4835, 0.7888, 0.5214], ["O", 0.0679, 0.1979, 0.9368], ["Y", 0.7586, 0.3165, 0.8977], ["O", 0.027, 0.6768, 0.1879], ["O", 0.551, 0.9491, 0.3639], ["O", 0.3521, 0.4067, 0.8829], ["O", 0.3854, 0.4733, 0.3519], ["O", 0.9312, 0.8985, 0.4334], ["O", 0.7055, 0.0199, 0.0019], ["O", 0.3565, 0.1423, 0.8882], ["Y", 0.4636, 0.2758, 0.7975], ["O", 0.8274, 0.1279, 0.8406], ["O", 0.3909, 0.9488, 0.5639], ["O", 0.9379, 0.003, 0.0192], ["Y", 0.6349, 0.9442, 0.8272], ["Y", 0.5316, 0.2631, 0.1216], ["Si", 0.6865, 0.6174, 0.4136], ["O", 0.3069, 0.917, 0.2801], ["O", 0.1573, 0.4146, 0.7038], ["O", 0.7678, 0.3379, 0.3607], ["Y", 0.0188, 0.3404, 0.0453], ["O", 0.4398, 0.9363, 0.894], ["O", 0.8232, 0.5882, 0.4477], ["Y", 0.7127, 0.1466, 0.6337]]}, "structure_after_r2scan": {"lattice_angstrom": [[11.324, -0.082, -0.05], [-0.082, 11.308, 0.112], [-0.05, 0.112, 11.723]], "sites_fractional": [["O", 0.1672, 0.4539, 0.0083], ["O", 0.5667, 0.7905, 0.7018], ["O", 0.3666, 0.5675, 0.0455], ["O", 0.5912, 0.2858, 0.9381], ["O", 0.1921, 0.5184, 0.2339], ["O", 0.0833, 0.2132, 0.6199], ["Si", 0.1973, 0.304, 0.6179], ["Y", 0.7755, 0.5145, 0.1606], ["Y", 0.4145, 0.7471, 0.9627], ["Si", 0.3834, 0.0373, 0.9746], ["Si", 0.0495, 0.5154, 0.6818], ["Si", 0.1672, 0.9071, 0.3271], ["Y", 0.6103, 0.9697, 0.1728], ["O", 0.3062, 0.2194, 0.6617], ["O", 0.8042, 0.6846, 0.0795], ["O", 0.9617, 0.4527, 0.2231], ["Y", 0.0105, 0.0898, 0.4718], ["O", 0.9367, 0.7947, 0.6464], ["O", 0.853, 0.4631, 0.9854], ["Y", 0.2603, 0.5994, 0.4285], ["O", 0.7071, 0.6042, 0.7687], ["O", 0.3589, 0.3514, 0.1173], ["Y", 0.4734, 0.5509, 0.2118], ["Si", 0.3676, 0.8025, 0.217], ["O", 0.3794, 0.2272, 0.3662], ["O", 0.1593, 0.9628, 0.7589], ["O", 0.3946, 0.7103, 0.322], ["O", 0.1583, 0.7798, 0.3934], ["O", 0.5568, 0.105, 0.7281], ["Y", 0.23, 0.3202, 0.298], ["Y", 0.3323, 0.5472, 0.7313], ["Y", 0.1159, 0.0691, 0.0797], ["O", 0.1793, 0.0185, 0.4124], ["Y", 0.4602, 0.3657, 0.4897], ["O", 0.9466, 0.4555, 0.6028], ["O", 0.8382, 0.2136, 0.0438], ["O", 0.3688, 0.6496, 0.5708], ["O", 0.7993, 0.1284, 0.4355], ["Y", 0.1554, 0.647, 0.0358], ["O", 0.2648, 0.9787, 0.0222], ["O", 0.6087, 0.2292, 0.4778], ["O", 0.1269, 0.232, 0.165], ["Y", 0.0382, 0.1117, 0.7808], ["Y", 0.8469, 0.6583, 0.9067], ["O", 0.6402, 0.164, 0.2551], ["Y", 0.9872, 0.7261, 0.481], ["O", 0.0148, 0.7535, 0.9515], ["Si", 0.595, 0.6888, 0.7963], ["O", 0.9247, 0.0327, 0.6476], ["O", 0.2757, 0.7582, 0.1221], ["Si", 0.8539, 0.9068, 0.6773], ["O", 0.6542, 0.6084, 0.2823], ["O", 0.4706, 0.0778, 0.0777], ["Y", 0.7509, 0.495, 0.6269], ["O", 0.4558, 0.4174, 0.6663], ["O", 0.728, 0.9444, 0.6155], ["O", 0.0555, 0.5591, 0.3956], ["O", 0.6689, 0.747, 0.4637], ["O", 0.7342, 0.3245, 0.7038], ["O", 0.0533, 0.2587, 0.3887], ["Y", 0.9374, 0.3953, 0.416], ["O", 0.7756, 0.9041, 0.2326], ["O", 0.2475, 0.6949, 0.8634], ["O", 0.4766, 0.6182, 0.8295], ["O", 0.2393, 0.3821, 0.5064], ["O", 0.6042, 0.4379, 0.1376], ["Y", 0.3424, 0.0277, 0.7215], ["Y", 0.3944, 0.0464, 0.4041], ["Y", 0.9162, 0.8331, 0.1326], ["Y", 0.0951, 0.7757, 0.7806], ["O", 0.6239, 0.7612, 0.9127], ["O", 0.6156, 0.518, 0.4937], ["Si", 0.8297, 0.0847, 0.9819], ["Y", 0.7469, 0.9246, 0.4124], ["O", 0.4873, 0.8167, 0.141], ["Si", 0.702, 0.2184, 0.3692], ["O", 0.1201, 0.6281, 0.6198], ["Si", 0.3117, 0.4361, 0.0116], ["O", 0.078, 0.9305, 0.2209], ["O", 0.8235, 0.8745, 0.8094], ["O", 0.9918, 0.5721, 0.793], ["Si", 0.0587, 0.5563, 0.2565], ["Y", 0.4899, 0.7911, 0.5269], ["O", 0.0643, 0.1984, 0.9374], ["Y", 0.7647, 0.3186, 0.8929], ["O", 0.0264, 0.6755, 0.1893], ["O", 0.5524, 0.9472, 0.3633], ["O", 0.3506, 0.4057, 0.8843], ["O", 0.3888, 0.4711, 0.3532], ["O", 0.9368, 0.9024, 0.4328], ["O", 0.7051, 0.0129, 0.0023], ["O", 0.3552, 0.1414, 0.8826], ["Y", 0.4649, 0.2802, 0.7973], ["O", 0.8272, 0.1263, 0.8438], ["O", 0.3947, 0.951, 0.5647], ["O", 0.9381, 0.9993, 0.0205], ["Y", 0.6393, 0.9462, 0.8284], ["Y", 0.5345, 0.2643, 0.1129], ["Si", 0.6881, 0.6157, 0.4144], ["O", 0.3083, 0.9192, 0.2752], ["O", 0.156, 0.4149, 0.7066], ["O", 0.7657, 0.3452, 0.3451], ["Y", 0.0159, 0.3353, 0.0525], ["O", 0.4429, 0.9358, 0.8899], ["O", 0.8274, 0.5887, 0.4458], ["Y", 0.7111, 0.1491, 0.6277]]}, "run_times": ["r²SCAN and HSE06 on the channel's crystal in our DFT code (4 atoms): 11 s on 16 vCPUs (Intel Xeon).", "melt, quench and vibrations of the glass with PET-MAD, 6 runs (106 atoms): 1,943 to 2,225 s each on 4 vCPUs (AMD EPYC).", "r²SCAN relaxation of the glass in our DFT code, 6 runs (106 atoms): 108 to 1,017 s each on 16 vCPUs (AMD EPYC, Intel Xeon).", "levels of the glass in our DFT code, once with HSE06 and twice with dielectric-dependent PBE0, 6 runs (106 atoms): 289 to 596 s each on 16 vCPUs (AMD EPYC, Intel Xeon).", "melt and quench of the insulator on the channel with PET-MAD, 10 runs (283 atoms): 672 to 2,338 s each on 16 vCPUs (AMD EPYC, Intel Xeon).", "r²SCAN relaxation of the stack in our DFT code, 10 runs (373 atoms): 312 to 608 s each on 16 vCPUs (AMD EPYC, Intel Xeon)."]}